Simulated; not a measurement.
{"formula": "V3CrIr4", "space_group": "Cmmm", "property": "Mössbauer parameters", "of": {"nucleus": "193Ir"}, "method": {"name": "r²SCAN", "program": "dft", "known_error": "These runs use the DFT code's usual PAW data, as the ground state did."}, "notes": ["The hyperfine field rests on the calculated magnetic order, leaves out its orbital and dipolar parts, which can be as large, and isn't given as a value. It has hardly been tested at this nucleus, and may be several times off.", "Spin–orbit coupling is left out, which can move the gradients at and beside Ir. In our tests it moved some heavy elements' by next to nothing, and Bi's in Bi₂Se₃ by over half.", "The gradients are those of the magnetic state, whose order, uneven filling of the orbitals or slight distortion can give a site a gradient or an asymmetry that the structure's symmetry forbids.", "The remaining notes are on the crystal's structure and ground state.", "r²SCAN puts the magnetic metals Cr, Fe and Co too low in energy beside many of their compounds, so one that has been made can seem unstable, most of all where that element is among its competing phases.", "r²SCAN can give a metal moments that are too large, or that the real one lacks, and can choose the wrong order."], "values": {"sites": {"Ir1": {"isomer_shift_mm_per_s": 1.24, "quadrupole_splitting_mm_per_s": 1.75, "Vzz_1e21_V_per_m2": 11.1, "asymmetry": 0.36, "Vzz_axis": "at 40° to its shortest bond (to V)", "contact_hyperfine_field_T": null}, "Ir2": {"isomer_shift_mm_per_s": 1.26, "quadrupole_splitting_mm_per_s": 1.89, "Vzz_1e21_V_per_m2": 12.2, "asymmetry": 0.11, "Vzz_axis": "along a", "contact_hyperfine_field_T": null}}, "mean_isomer_shift_mm_per_s": 1.25}, "structure": {"cell": {"a": 7.184, "b": 7.777, "c": 3.918}, "sites": [["V", "2a", 0, 0, 0], ["V", "4j", 0, 0.2755, 0.5], ["Cr", "2b", 0.5, 0, 0], ["Ir", "4e", 0.25, 0.25, 0], ["Ir", "4h", 0.2309, 0, 0.5]], "relaxed_in": "r²SCAN", "starting_structure": "a calculated one, made by putting other elements into a structure from the Materials Project or the Crystallography Open Database and relaxing it with the learned potential PET-OMat"}, "ground_state": {"method": "r²SCAN", "program": "dft", "energy_above_hull_meV_per_atom": 24, "magnetic_order": "ferrimagnetic"}, "notes_on_the_results": {"notes": ["The parameters are for atoms at rest. Velocities are for the γ ray of 73 keV. The splitting has the sign of eQVzz, for the ground level's tabulated quadrupole moment Q of +751 mb (Stone, IAEA, INDC(NDS)-0833, 2021). A site's number counts its element's sites in the structure's order.", "At Ir1 the calculation gives a contact hyperfine field of size 7.3 T.", "At Ir2 the calculation gives a contact hyperfine field of size 5.2 T.", "By Löwdin's projections in the DFT code, Ir1's d orbitals hold 7.96 electrons, and dxy + dx²−y² − (dxz + dyz)/2 − dz² is −0.04, with z along the axis of Vzz; Ir2's d orbitals hold 7.94 electrons, and dxy + dx²−y² − (dxz + dyz)/2 − dz² is −0.01, with z along the axis of Vzz. These counts move charge from anions to cations, so they compare only between sites with like neighbours, and to about 0.03 electron. A positive imbalance makes Vzz more positive, but uneven p orbitals, which aren't counted, often outweigh it.", "The isomer shift is against Ir metal, from the density at the nucleus by a straight line that is fitted to the measured shifts of 7 sites. So few sites make the known error itself unsure, and five of them are complex ions, which we calculated in salts of our own choice."]}, "run_times": {"this_property": ["r²SCAN single point with electric field gradients (8 atoms, 3,840 k-points, spin-polarised): 98 s on 16 vCPUs (Intel Xeon).", "r²SCAN single point with electric field gradients on a coarser k-mesh as a check (8 atoms, 1,728 k-points, spin-polarised): 93 s on 16 vCPUs (Intel Xeon).", "r²SCAN single point (8 atoms, 784 k-points, spin-polarised): 40 s on 16 vCPUs (AMD EPYC).", "Together these used 62 vCPU-minutes."]}}